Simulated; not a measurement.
{"formula": "In4SeS3", "space_group": "Pmn2_1", "property": "Seebeck coefficient against doping and temperature", "of": {"carriers": "electrons"}, "method": {"name": "Boltzmann equation at a constant relaxation time, on HSE06's bands with spin–orbit coupling, as our own script fitted them to its levels and r²SCAN's", "program": "The DFT code and BoltzTraP2 26.3.1", "known_error": "In our only tests with gaps over 1 eV in r²SCAN, on three oxides and TiCoSb, whose gaps reach 2.2 eV, it fell short of all 14 measured coefficients, typically by a third. Our checks add no k-points between the lines that a note describes, so a value can occasionally be off by several times what they show, above all where many bands cross near an edge, as in a supercell."}, "notes": ["Each mass is that of one parabolic band with as many electrons and the same conductivity or Seebeck coefficient.", "The values without an axis are for grains of all orientations side by side.", "While one sign of carrier conducts, the coefficient depends on how the relaxation time changes with energy, and not on its length. The second set of values has scattering in proportion to the density of states, which in doped crystals missed measurements by more, nearly always falling short, and sometimes had the wrong sign.", "Doping only moves the Fermi level in the static crystal's bands, which is crude at 10²¹ per cm³. Phonon drag and polarons are left out, and whether the crystal can be so doped or so heated isn't calculated."], "caution": "Some of these results are doubtful; see the notes after them.", "values": {"net_doping_per_cm3": [1e+18, 1e+19, 1e+20, 1e+21], "seebeck_coefficient_microvolt_per_K": {"300 K": [-403, -213, -69, null], "600 K": [-495, -300, -126, null], "900 K": [-551, -354, -172, null]}, "seebeck_coefficient_with_scattering_by_density_of_states_microvolt_per_K": {"300 K": [-358, -171, -43, null], "600 K": [-445, -251, -85, null], "900 K": [-495, -299, -118, null]}, "seebeck_coefficient_by_axis_microvolt_per_K": {"a": {"300 K": [-404, -213, -70, null], "600 K": [-497, -301, -129, null], "900 K": [-555, -359, -177, null]}, "b": {"300 K": [-403, -213, -70, null], "600 K": [-496, -301, -128, null], "900 K": [-552, -355, -172, null]}, "c": {"300 K": [-401, -210, -64, null], "600 K": [-487, -291, -114, null], "900 K": [-535, -338, -151, null]}}, "conductivity_over_relaxation_time_1e18_per_ohm_m_s": {"300 K": [0.062, 0.62, 5.9, null], "600 K": [0.06, 0.6, 5.7, null], "900 K": [0.058, 0.57, 5.5, null]}, "conductivity_over_relaxation_time_by_axis_1e18_per_ohm_m_s": {"a": {"300 K": [0.095, 0.94, 9.1, null], "600 K": [0.092, 0.92, 8.9, null], "900 K": [0.09, 0.89, 8.7, null]}, "b": {"300 K": [0.062, 0.62, 5.9, null], "600 K": [0.06, 0.6, 5.8, null], "900 K": [0.058, 0.58, 5.6, null]}, "c": {"300 K": [0.029, 0.29, 2.6, null], "600 K": [0.027, 0.27, 2.5, null], "900 K": [0.025, 0.25, 2.3, null]}}, "undoped_seebeck_coefficient_microvolt_per_K": {"900 K": -552}, "undoped_seebeck_coefficient_with_scattering_by_density_of_states_microvolt_per_K": {"900 K": -831}, "undoped_seebeck_coefficient_by_axis_microvolt_per_K": {"a": {"900 K": -617}, "b": {"900 K": -473}, "c": {"900 K": -519}}, "undoped_conductivity_over_relaxation_time_1e18_per_ohm_m_s": {"900 K": 0.001}, "undoped_conductivity_over_relaxation_time_by_axis_1e18_per_ohm_m_s": {"a": {"900 K": 0.0015}, "b": {"900 K": 0.0011}, "c": {"900 K": 0.00045}}, "undoped_carriers_of_each_sign_per_cm3": {"900 K": 1.5e+16}, "fermi_level_above_the_conduction_band_bottom_eV": {"300 K": [-0.06, 0.01, 0.15, null], "600 K": [-0.17, -0.04, 0.13, null], "900 K": [-0.3, -0.12, 0.1, null]}, "conductivity_mass_in_electron_masses": {"300 K": [0.45, 0.46, 0.48, null], "600 K": [0.47, 0.47, 0.49, null], "900 K": [0.49, 0.49, 0.51, null]}, "seebeck_mass_in_electron_masses": {"300 K": [0.5, 0.5, 0.51, null], "600 K": [0.51, 0.51, 0.52, null], "900 K": [0.52, 0.52, 0.54, null]}, "highest_power_factor_over_relaxation_time_1e10_W_per_m_K2_s": {"300 K": 3.3, "600 K": 9.2, "900 K": 19}, "doping_at_that_power_factor_per_cm3": {"300 K": 3e+19, "600 K": 9e+19, "900 K": 9e+20}, "seebeck_coefficient_at_that_power_factor_microvolt_per_K": {"300 K": -128, "600 K": -131, "900 K": -72}, "with_a_coefficient_of_at_least_100_microvolt_per_K": {"highest_power_factor_over_relaxation_time_1e10_W_per_m_K2_s": {"900 K": 17}, "doping_at_that_power_factor_per_cm3": {"900 K": 3e+20}, "seebeck_coefficient_at_that_power_factor_microvolt_per_K": {"900 K": -100}}, "gap_of_these_bands_eV": 1.48}, "structure": {"cell": {"a": 7.869, "b": 9.598, "c": 6.394}, "sites": [["In", "2a", 0, 0.1213, 0], ["In", "2a", 0, 0.8678, 0.4901], ["In", "4b", 0.2256, 0.3443, 0.4647], ["Se", "2a", 0, 0.8606, 0.8985], ["S", "2a", 0, 0.1163, 0.3907], ["S", "4b", 0.2443, 0.2649, 0.8924]], "relaxed_in": "r²SCAN+rVV10", "starting_structure": "a calculated one from the Alexandria database"}, "ground_state": {"method": "r²SCAN+rVV10", "program": "dft", "energy_above_hull_meV_per_atom": 143, "magnetic_order": "none"}, "notes_on_the_results": {"notes": ["The bands are r²SCAN's, corrected by a fit to HSE06's own levels at 36 k-points. Near the edges the fit misses a point that is left out of it by about 4 meV, on average.", "The bands have a gap of 1.48 eV, against a gap of 1.11 eV in r²SCAN with spin–orbit coupling.", "Within 0.3 eV of their bottom, the conduction bands have minima at the zone-boundary point k = (0, 0.5, 0) (one valley). Here k is in the reciprocal axes of the conventional cell. Valleys with a barrier of under 15 meV between them count as one. Where two bands cross, the interpolation can make the crossing look like a valley.", "The sums count the calculated bands' states within 1.2 eV of the band edges, with BoltzTraP2's limit on the Fermi function's argument (fd._FD_XMAX) set to 60. For the second set, our script finds the mean squared velocity at each energy in bins of 0.005 meV, on up to eight randomly shifted k-meshes.", "BoltzTraP2 interpolated the bands from 711 k-points that symmetry leaves distinct, and misses further points near the edges by about 1 meV. The crystal's lattice planes lie up to 9.6 Å apart, so each k-point near a band edge was put on a line of 16 across the zone, at right angles to those planes. As a check, the sums were repeated with lines of half as many, and with a Fourier series that is smoother from one line to the next, each time with other random shifts. That changes the given tables of Seebeck coefficients and conductivities by 1% or less, with a coefficient's size taken as at least 86 μV/K and at most 500.", "The undoped values hang on the gap, and the coefficient above all on the assumption that electrons and holes have the same relaxation time. At 900 K they hold only for a perfect crystal, since a real one's defects can outnumber so few carriers. At 300 and 600 K so few carriers cross the gap that they aren't given.", "A null Seebeck coefficient at one doping is where the Fermi level would lie over 0.5 eV beyond the gap, which wasn't calculated.", "The highest power factor is sought among the dopings of 10¹⁷ to 10²¹ per cm³ that give the coefficient the carriers' own sign, and leave the Fermi level within 0.5 eV of the gap. At 900 K it is still rising at one of those limits. At 900 K its coefficient is under 100 μV/K in size, so the carriers' own conduction of heat would leave a poor thermoelectric.", "The remaining notes are on the crystal's structure and ground state.", "At its size, the gap in r²SCAN+rVV10 is typically 20 to 40% too narrow, by our tests, and can be under half the real one."]}, "run_times": {"this_property": ["r²SCAN single point, 2 runs (16 atoms): 19 s (24 k-points) and 37 s (80 k-points) on 4 vCPUs.", "r²SCAN single point with band energies, 2 runs (16 atoms, 24 k-points): 25 s (bands at 20 k-points) and 65 s (bands at 57 k-points) on 4 vCPUs.", "r²SCAN+SOC single point with band energies, 14 runs (16 atoms, 24 k-points): from 23 s (bands at 6 k-points) to 4.9 min (bands at 84 k-points) on 16 vCPUs, summing to 29 min.", "Gaussian-process model of a hybrid's correction to the bands, 3 runs: 2 s each on 4 vCPUs (Intel Xeon), summing to 6 s.", "HSE06+SOC single point with band energies, 4 runs (16 atoms, 12 k-points, light settings): from 2.5 min (bands at 6 k-points) to 4.2 min (bands at 9 k-points) on 32 vCPUs (AMD EPYC), summing to 14 min.", "BoltzTraP2, band interpolation and Boltzmann transport, 3 runs (16 atoms, 20 bands): from 8 s (377 irreducible k-points) to 14 s (711 irreducible k-points) on 4 vCPUs (AMD EPYC), summing to 34 s.", "BoltzTraP2, band interpolation and search for valleys (16 atoms, 20 bands, 214 irreducible k-points): 2 s on 4 vCPUs (AMD EPYC).", "Together these used 15 vCPU-hours."]}}